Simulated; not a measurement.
{"formula": "Zn9Ga2Al", "space_group": "P4/mmm", "property": "pair of antisites", "of": {"defect": "Al and Zn on each other's sites", "charge": 0}, "method": {"name": "r²SCAN supercell, relaxed in a fixed cell", "program": "dft", "known_error": "It wasn't checked against measurement; in seven tests a larger cell changed it by up to 0.34 eV, and may change it by more where the two atoms aren't neighbours or leave their sites."}, "notes": ["Two nearby atoms of unlike elements, from among Al, Ga and Zn, were exchanged in a supercell of 96 atoms that repeats every 11.0 Å, and all atoms were relaxed in the fixed cell.", "An element's sites are numbered in the order in which the structure lists them."], "values": {"energy_to_exchange_two_nearby_atoms_eV": -0.04}, "structure": {"cell": {"a": 3.906, "c": 11.787}, "sites": [["Zn", "1a", 0, 0, 0], ["Zn", "2e", 0, 0.5, 0.5], ["Zn", "2g", 0, 0, 0.3334], ["Zn", "4i", 0, 0.5, 0.1645], ["Ga", "2h", 0.5, 0.5, 0.3317], ["Al", "1c", 0.5, 0.5, 0]], "relaxed_in": "r²SCAN", "starting_structure": "a calculated one from the Alexandria database"}, "ground_state": {"method": "r²SCAN", "program": "dft", "energy_above_hull_meV_per_atom": 56, "magnetic_order": "none"}, "notes_on_the_results": {"notes": ["The cheapest pair is Al–Zn1 (2.76 Å), whose exchange takes −0.04 eV. Since that is below zero, the crystal is lower with some atoms exchanged than in this order.", "The mean distance to the atoms that were nearest to each site goes from 2.76 to 2.75 Å with Zn on Al's site and from 2.76 to 2.77 Å with Al on Zn1's site.", "A learned potential (PET-OMat) gave DFT its first guesses, and found no other low minimum by pushing the atoms around this pair, leaving aside any in which it goes back. Also relaxed: Al–Zn4 (2.75 Å), 0.02 eV higher; Ga–Zn1 (4.79 Å), 0.02 eV higher; Al–Zn3 (4.80 Å), 0.02 eV higher; Al–Zn2 (6.21 Å), 0.02 eV higher; Al–Ga (3.91 Å), 0.03 eV higher; Ga–Zn4 (2.77 Å), 0.04 eV higher; Ga–Zn2 (2.78 Å), 0.05 eV higher; Ga–Zn3 (2.76 Å), 0.05 eV higher."]}, "run_times": {"this_property": ["The learned potential PET-OMat, relaxations of a supercell with an antisite pair (96 atoms, 9 defect positions): 35 s on 16 vCPUs (Intel Xeon).", "r²SCAN relaxation in a fixed cell, 10 runs (96 atoms, 3×3×3 k-mesh): from 6.8 min to 28 min (both of those: 3 steps) on 16 vCPUs, summing to 2.3 h.", "r²SCAN single point, 2 runs (12 atoms): 19 s (216 k-points) and 50 s (768 k-points) on 4 vCPUs (AMD EPYC).", "r²SCAN single point, 9 runs (96 atoms, 96 k-points): 7.9 to 79 min each on 16 vCPUs (AMD EPYC), summing to 4.5 h.", "Together these used 109 vCPU-hours.", "Its runs, timed or not, include those on the perfect crystal."]}}